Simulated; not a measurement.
{"formula": "SrSi7P10", "space_group": "P1", "property": "point defect", "of": {"defect": "P vacancy", "site": ["P", "1a", 0.5452, 0.1608, 0.9139]}, "method": {"name": "r²SCAN supercell at one k-point, searched from several starting structures in PBEsol, corrected for its size, and set against HSE06's band edges", "program": "VASP 6.6.1, with our DFT code for the band edges and the permittivity, and pydefect 0.10.1 for the correction", "known_error": "Seven anion vacancies' levels were 0.6 eV from measured ones on average; formation energies were 0.5 eV off for Schottky and Frenkel pairs, nearly all in halides, and a like calculation of neutral oxygen vacancies was 0.8 eV off."}, "caution": "Some of these results are doubtful; see the notes after them.", "values": {"host_band_gap_eV": 1.36, "stable_charges": [1, 0, -1], "transition_levels": [{"charges": "+1/0", "above_valence_band_eV": 0.84, "below_conduction_band_eV": 0.52}, {"charges": "0/-1", "above_valence_band_eV": 1.16, "below_conduction_band_eV": 0.2}], "formation_energy_with_fermi_level_at_valence_band_top_eV": {"+1": 0.51, "0": 1.35, "-1": 2.51}, "formation_energy_with_fermi_level_in_mid_gap_eV": 1.19, "growth_for_these_energies": {"favours_the_defect": "most", "chemical_potentials_from_elements_at_0_K_eV": {"P": -0.2}, "in_equilibrium_with": ["solid SiP from the Materials Project", "solid Sr₃Si₈P₁₄ (structure by analogy)"]}, "opposite_growth": {"chemical_potentials_from_elements_at_0_K_eV": {"P": -0.08}, "in_equilibrium_with": ["solid SiP₂ from the Materials Project", "solid Sr₃Si₈P₁₄ (structure by analogy)"], "adds_to_formation_energy_eV": 0.12}, "unpaired_electrons": {"+1": 0, "0": 1, "-1": 0}, "capture_of_a_carrier": {"charge_before": 0, "captures": "hole", "zero_phonon_line_eV": 0.84, "relaxation_energy_eV": 0.26, "mean_phonon_energy_meV": 34, "huang_rhys_factor": 7.6, "classical_barrier_to_nonradiative_capture_eV": 0.33, "emission_peak_if_radiative_eV": 0.58, "emission_width_at_300_K_eV": 0.29}}, "structure": {"cell": {"a": 6.185, "b": 8.095, "c": 8.193, "alpha": 106.77, "beta": 99.14, "gamma": 105.19}, "sites": [["Sr", "1a", -0.0001, 0.0031, 0.0009], ["Si", "1a", 0.0431, 0.8233, 0.4481], ["Si", "1a", 0.2342, 0.5837, 0.0865], ["Si", "1a", 0.4197, 0.2963, 0.7406], ["Si", "1a", 0.4875, 0.6384, 0.5226], ["Si", "1a", 0.5702, 0.0096, 0.363], ["Si", "1a", 0.6662, 0.3803, 0.1713], ["Si", "1a", 0.9501, 0.4617, 0.6196], ["P", "1a", 0.1027, 0.3513, 0.8182], ["P", "1a", 0.2136, 0.7252, 0.6468], ["P", "1a", 0.28, 0.092, 0.4569], ["P", "1a", 0.3508, 0.4269, 0.2509], ["P", "1a", 0.443, 0.8462, 0.081], ["P", "1a", 0.5452, 0.1608, 0.9139], ["P", "1a", 0.6722, 0.5546, 0.7285], ["P", "1a", 0.7579, 0.9046, 0.5586], ["P", "1a", 0.8392, 0.2518, 0.3473], ["P", "1a", 0.9161, 0.6389, 0.1644]], "relaxed_in": "r²SCAN", "starting_structure": "a calculated one from the Open Quantum Materials Database"}, "ground_state": {"method": "r²SCAN", "program": "our DFT code", "energy_above_hull_meV_per_atom": 0, "magnetic_order": "none"}, "notes_on_the_results": {"notes": ["Charges from +3 to −1 were calculated, in a supercell of 54 atoms whose images lie 9.5 Å apart. There, at one mean-value k-point, away from Γ, VASP relaxed 14 defect structures with PBEsol, and then, with r²SCAN, the best at each charge that the defect held. A relaxation stops, often at its first step in the second functional, once it is predicted to gain under 4 meV more in the first or 8 meV in the second, and that gain is counted. One that runs out of steps may have up to 50 meV left. The size correction (after Kumagai and Oba) uses a static permittivity of 14.8 to 19.0 by axis. Of two sites it is on the one that is lowest at a charge of +3, by 0.45 eV in PBEsol. Its other charges were started only there, and on another site its levels may differ. Of the ten sites that P has, only three were calculated.", "Aligned by the mean electrostatic potential, HSE06's valence-band top lies 0.28 eV below r²SCAN's, and its conduction-band bottom 0.08 eV above r²SCAN's, whose gap is 1.00 eV with the supercell's settings. Unless it is said below, a deep level stays put while those edges move, so its depth changes by that edge's shift.", "At a charge of +1, its 2 nearest Si (at first 2.19 Å away) move about 0.15 Å inwards. At a charge of 0, with one unpaired electron and 53% of the atoms' spin on two Si, its 2 nearest Si (at first 2.19 Å away) move about 0.2 Å inwards. At a charge of −1, its 2 nearest Si (at first 2.19 Å away) move by 0.1 to 0.4 Å inwards.", "At a charge of 0 the defect can capture a hole from the valence-band top, which frees 0.84 eV. The atoms then move, by 2.6 amu^½ Å in mass-weighted distance, and give 0.26 eV to phonons, so the emission peaks at 0.58 eV. Of that relaxation, 0.06 eV is the correction for the cell's size, mostly for the ions' polarisation beyond it. The motion and its forces are only those within the cell. By the forces that set off that motion, the phonons' mean energy is 34 meV, and so the Huang–Rhys factor is 7.6. That makes the band 0.22 eV wide at half its height in the cold, and 0.29 eV at 300 K. The two states' parabolas cross 0.33 eV up, which is the classical barrier to capture without light. Any error in HSE06's gap passes into these energies. Stiff modes rule the phonons' mean energy, so the Huang–Rhys factor is a lower bound. In our tests in GaN, this method's emission peaks were 0.15 to 0.9 eV too low.", "It didn't settle on every site, so a lower one may have been missed.", "The remaining notes are on the crystal's structure and ground state.", "At its size, the gap in r²SCAN is typically 20 to 40% too narrow, by our tests, and can be under half the real one."]}, "run_times": {"this_property": ["Our DFT code, r²SCAN single point (18 atoms, 36 k-points): 31 s on 4 vCPUs (AMD EPYC).", "Our DFT code, HSE06 single point with band energies (18 atoms, 45 k-points, bands at 5 k-points): 3.4 min on 32 vCPUs (AMD EPYC).", "Our DFT code, r²SCAN single point with band energies (18 atoms, 60 k-points, bands at 4 k-points): 13 s on 16 vCPUs (AMD EPYC).", "Our DFT code, r²SCAN DFPT Γ-point phonons, permittivity and Born charges with their ground state (18 atoms, 80 k-points, further k-points of its own for the field's response): 3.3 min on 16 vCPUs (AMD EPYC).", "pydefect, finite-size charge corrections, 15 runs: 2 to 5 s each on 4 vCPUs, summing to 44 s.", "Its runs, timed or not, include those on the perfect crystal, and any on an element, but not those behind its hull of competing phases."]}}